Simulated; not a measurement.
{"formula": "CaMnRuP2", "space_group": "I-4m2", "property": "magnetic moments under pressure", "method": {"name": "r²SCAN, from cells of slightly less and more volume with the shape and atoms relaxed, at 0 K", "program": "dft", "known_error": "In our tests of r²SCAN on three strongly magnetic metals, the net moment's fall with pressure was within 12% of the measured one in two of them, but three times too small in YFe₂, and in 29 crystals whose d ln m/d ln V was 1 or more, another meta-GGA found no magnetic order in half, and typically differed by a factor of two in the rest."}, "notes": ["The remaining notes are on the crystal's structure and ground state.", "r²SCAN can give a metal moments that are too large, or that the real one lacks, and can choose the wrong order."], "values": {"log_moment_slope_with_log_volume": 0.75, "hydrostatic_bulk_modulus_GPa": 102}, "structure": {"cell": {"a": 3.949, "c": 10.069}, "sites": [["Ca", "2a", 0, 0, 0], ["Mn", "2c", 0, 0.5, 0.25], ["Ru", "2d", 0, 0.5, 0.75], ["P", "4e", 0, 0, 0.3782]], "relaxed_in": "r²SCAN", "starting_structure": "a calculated one from the Open Quantum Materials Database"}, "ground_state": {"method": "r²SCAN", "program": "dft", "energy_above_hull_meV_per_atom": 101, "magnetic_order": "antiferromagnetic"}, "notes_on_the_results": {"notes": ["With 2% less and more volume (steps of 0.02 in ln V), and the shape and atoms relaxed, in the same magnetic order, the pressure changes by +2.22 and −1.85 GPa, which is a bulk modulus of 102 GPa. Each 1% of volume changes a by 0.25% and c by 0.51%.", "The integral of the spin density's size, which is 0.75 μB per atom, changes by −1.66% when squeezed and by +1.33% when stretched, so d ln m/d ln V is 0.75."]}, "run_times": {"this_property": ["r²SCAN relaxation in a fixed cell, 9 runs (10 atoms, 675 k-points, spin-polarised): from 32 s (4 steps) to 1.7 min (3 steps) on 16 vCPUs, summing to 10 min."]}}